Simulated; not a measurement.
{"subject": "Segregation of H as an interstitial to the Σ3 (112)[1-10] symmetric tilt boundary of IrAl (CsCl type)", "series": ["Guests as interstitials at the Σ3 (112)[1-10] symmetric tilt boundary of IrAl (CsCl type), in which the guest changes", "H as an interstitial at the grain boundaries of IrAl (CsCl type), in which the boundary changes"], "method": "Plane-wave PAW r²SCAN, at a cutoff of 570 eV, with no spin–orbit coupling, zero-point energy or entropy. The periodic cell has 160 sites and one guest for every 0.88 nm² of the boundary, 9.9 Å from its images. Its size is fixed, and its second boundary, whose atoms are held, is 12.4 Å away. The learned potential PET-MAD proposed forms at the boundary from 63 starts. r²SCAN relaxed 6 of those forms, mostly the likeliest to be lowest. The perfect crystal, in a cell of 128 sites, was searched likewise. Throughout, the perfect crystal included, the guest is an added atom. It may prefer another sort of site, which isn't compared here. A guest beside a vacancy wasn't tried, and a large one may lie lower there. Relaxations ran to 0.015 eV/Å, looser than the program's default, on 4 k-points with a Gaussian smearing of 0.25 eV. Each energy is a single point on 27 k-points, at a smearing of 0.15 eV, with a search for lower electronic states, extrapolated to no smearing. In those the program solves a few k-points and interpolates to the rest, which isn't its default, and the search's trials take a coarser mesh. The other cells' meshes are about as dense. The other methods are such single points on r²SCAN's lowest structures, scaled to their own volume of IrAl: PBEsol (480 eV, lengths × 0.9984) and RPBE (480 eV, lengths × 1.0128). Neighbours are an element's atoms up to 1.25 times as far as its nearest. A segregation energy is a form's energy less that of the guest's lowest form in the perfect crystal, so a negative one means that the boundary binds it. Whether the guest would dissolve or precipitate isn't tested.", "known_errors": "In our tests on 6 cases in conducting compounds, twice the area moved the lowest segregation energy by 0.03 eV on average (3% of the mean size, and at most 0.05 eV), and the change in the work of separation by 0.02 eV on average (2% of the mean size, and at most 0.03 eV). Harder searches on other potentials found a form over 0.05 eV lower, in the bulk or at the boundary, in 1 of 20 random cases, and on the faces in 1 of 20. The wider cells were of NiAl, RuAl and TiN, the searches were in those, ZrN and TaN, and neither had a silicide or an antisite. An added guest in a conducting compound has many forms. Perfect IrAl is barely stable against vacancies, and in r²SCAN slightly unstable. ", "lab_check": "Too few measurements could be compared to pass or fail our segregation energies in conducting compounds. Against the only one, a loosely measured free energy in NiAl, r²SCAN bound the guest too strongly, by 438% of the measured size.", "clean_boundary": {"method": "r²SCAN", "crystal": "CsCl type", "sigma": 3, "disorientation_deg": 60.0, "energy_J_m2": 0.603, "excess_volume_A": 0.17, "work_of_separation_J_m2": 4.16, "roomiest_hole_radius_A": 1.9, "roomiest_hole_radius_in_the_bulk_A": 1.67, "repeat_in_coincidence_cells": 1, "found_by": "A search of 1,282 trials on interatomic potentials, ranked by the learned PET-MAD, varied the grains' slide, the boundary's number of atoms and its repeat, at the crystal's composition. r²SCAN relaxed the lowest candidates, and this is the lowest of those that ended soundly, or the simplest that ties with it."}, "in_the_perfect_crystal": [{"form": "interstitial", "r²SCAN": {"nearest_site_of_the_clean_cell_A": 1.5, "guest_to_neighbours_A": {"Ir": [1.67, 1.67], "Al": [2.14, 2.14, 2.14, 2.14]}, "guest_Voronoi_volume_A3": 7.6, "largest_move_of_the_host_A": 0.17, "guest_Bader_charge_e": -0.31}}], "at_the_boundary": [{"form": "interstitial, on the plane", "such_places_per_nm2": 4.56, "r²SCAN": {"nearest_site_of_the_clean_cell_A": 1.65, "guest_to_neighbours_A": {"Ir": [1.72, 1.72], "Al": [2.2, 2.2, 2.2, 2.21]}, "guest_Voronoi_volume_A3": 8.4, "largest_move_of_the_host_A": 0.09, "guest_Bader_charge_e": -0.32, "segregation_energy_eV": -1.05}}, {"form": "interstitial, 0.8 Å from the plane", "such_places_per_nm2": 18.22, "r²SCAN": {"nearest_site_of_the_clean_cell_A": 1.5, "guest_to_neighbours_A": {"Ir": [1.63, 1.83], "Al": [2.02, 2.06, 2.31]}, "guest_Voronoi_volume_A3": 8.4, "largest_move_of_the_host_A": 0.29, "guest_Bader_charge_e": -0.28, "segregation_energy_eV": -0.75}}, {"form": "interstitial, on the plane", "such_places_per_nm2": 9.11, "r²SCAN": {"nearest_site_of_the_clean_cell_A": 1.68, "guest_to_neighbours_A": {"Ir": [1.79, 1.79, 1.88], "Al": [2.02]}, "guest_Voronoi_volume_A3": 8.7, "largest_move_of_the_host_A": 0.22, "guest_Bader_charge_e": -0.25, "segregation_energy_eV": -0.71}}, {"form": "interstitial, 1.1 Å from the plane", "such_places_per_nm2": 9.11, "r²SCAN": {"nearest_site_of_the_clean_cell_A": 1.52, "guest_to_neighbours_A": {"Ir": [1.7, 1.71], "Al": [2.01, 2.17, 2.17, 2.29]}, "guest_Voronoi_volume_A3": 8.0, "largest_move_of_the_host_A": 0.2, "guest_Bader_charge_e": -0.32, "segregation_energy_eV": -0.38}}, {"form": "interstitial, 3.7 Å from the plane", "such_places_per_nm2": 9.11, "r²SCAN": {"nearest_site_of_the_clean_cell_A": 1.47, "guest_to_neighbours_A": {"Ir": [1.69, 1.7], "Al": [2.11, 2.14, 2.14, 2.16]}, "guest_Voronoi_volume_A3": 7.7, "largest_move_of_the_host_A": 0.22, "guest_Bader_charge_e": -0.3, "segregation_energy_eV": -0.31}}, {"form": "interstitial, on the plane", "such_places_per_nm2": 9.11, "r²SCAN": {"nearest_site_of_the_clean_cell_A": 1.52, "guest_to_neighbours_A": {"Ir": [1.6], "Al": [1.83, 1.83, 1.96]}, "guest_Voronoi_volume_A3": 8.6, "largest_move_of_the_host_A": 0.12, "guest_Bader_charge_e": -0.64, "segregation_energy_eV": -0.28}}], "lowest_form": {"segregation_energy_eV": {"r²SCAN": -1.05, "PBEsol": -0.97, "RPBE": -0.93}, "agreement": "The methods agree on the sign. In r²SCAN, PBEsol and RPBE the boundary binds the guest. They span 0.12 eV, or 11% of the largest."}, "cohesion": {"method": "The cell is parted at a cut whose work is within 3% of the least that was found for the clean boundary, by 13 Å of vacuum, with a dipole correction, and relaxed. The change in the work of separation is the guest's energy on the faces less that in its lowest form at the boundary (Rice and Wang's measure), so a positive one strengthens it and a negative one embrittles it. This is ideal brittle parting, with no plasticity, and it matters only as far as the guest gathers there. r²SCAN relaxed 6 of the potential's forms on the faces.", "lab_check": "Too few measurements could be compared to pass or fail our changes to cohesion in conducting compounds. r²SCAN had the right sign for 0 of 2 guests that mechanical tests find to strengthen NiAl's boundaries, or for 2 of 2 with the guest left where the cut finds it. No other compound was checked.", "with_the_guest_in_its_lowest_form_on_or_just_under_either_face": {"form": "added, 1.0 Å beyond the outermost plane of a face that ends in Al and Ir", "r²SCAN": {"guest_to_neighbours_A": {"Ir": [1.63]}, "largest_move_of_the_host_A": 0.08, "guest_Bader_charge_e": -0.21, "change_in_work_function_eV": 0.05, "segregation_energy_eV": -2.43}, "change_in_work_of_separation_eV_per_guest": {"r²SCAN": -1.38, "PBEsol": -1.27, "RPBE": -1.23}, "at_this_coverage": {"r²SCAN": {"J_m2": -0.25, "percent_of_the_clean_work": -6.1}}, "agreement": "The methods agree on the sign. In r²SCAN, PBEsol and RPBE it lowers the work of separation of the boundary. They span 0.15 eV, or 11% of the largest."}, "with_the_guest_left_where_that_cut_finds_it": {"form": "added, 1.4 Å beyond the outermost plane of a face that ends in Al and Ir", "r²SCAN": {"guest_to_neighbours_A": {"Ir": [1.63]}, "largest_move_of_the_host_A": 0.07, "guest_Bader_charge_e": -0.22, "change_in_work_function_eV": 0.14, "segregation_energy_eV": -2.35}, "change_in_work_of_separation_eV_per_guest": {"r²SCAN": -1.3, "PBEsol": -1.18, "RPBE": -1.16}, "at_this_coverage": {"r²SCAN": {"J_m2": -0.24, "percent_of_the_clean_work": -5.7}}, "agreement": "The methods agree on the sign. In r²SCAN, PBEsol and RPBE it lowers the work of this parting, which isn't the easiest. They span 0.14 eV, or 11% of the largest."}}, "structure": {"about": "The lowest form at the boundary, relaxed in r²SCAN, in Å, from the guest outwards. The boundary is normal to z.", "cell": [[8.467, 5.185, 0.0], [-8.467, 5.185, 0.0], [0.0, 0.0, 24.784]], "atoms": "H 0.00 0.00 0.00; Ir 0.00 0.93 1.45; Ir 0.00 0.93 -1.45; Al 0.00 -1.72 1.36; Al 0.00 -1.72 -1.36; Al -2.20 0.05 0.00; Al 2.21 0.05 0.00; Ir 2.10 -2.53 0.00; Ir -2.11 -2.53 0.00; Ir -2.12 -0.79 2.53; Ir -2.12 -0.79 -2.53; Ir 2.12 -0.79 2.53; Ir 2.12 -0.79 -2.53; Ir 2.15 2.65 0.00; Ir -2.16 2.65 0.00; Al 0.00 3.49 1.33; Al 0.00 3.49 -1.33; Al -2.12 1.82 2.50; Al -2.13 1.81 -2.50; Al 2.13 1.81 -2.50; Al 2.13 1.82 2.50; Al 0.00 0.07 3.78; Al 0.00 0.07 -3.78; Ir 0.00 -4.27 1.37; Ir 0.00 -4.27 -1.37; Ir 0.00 -2.51 3.79; Ir 0.00 -2.51 -3.79; Ir -4.24 0.94 1.38; Ir -4.24 0.94 -1.38; Ir 4.25 0.94 -1.38; Ir 4.25 0.94 1.38; Ir 0.00 2.69 3.79; Ir 0.00 2.69 -3.79; Al -2.11 -3.37 2.50; Al -2.11 -3.38 -2.50; Al 2.11 -3.37 2.50; Al 2.11 -3.37 -2.50; Al -4.23 -1.67 1.34; Al -4.23 -1.67 -1.34; Al 4.24 -1.67 -1.34; Al 4.24 -1.67 1.34; Ir -2.12 0.95 4.98; Ir -2.12 0.95 -4.99; Ir 2.12 0.95 4.98; Ir 2.12 0.95 -4.99; Al -2.12 -1.64 4.97; Al 2.12 -1.64 4.97; Al -2.12 -1.64 -4.97; Al 2.12 -1.64 -4.97; Al -4.23 0.08 3.75; Al -4.23 0.08 -3.75; Al 4.24 0.08 3.75; Al 4.24 0.08 -3.75; Ir -4.23 -2.51 3.78; Ir -4.23 -2.51 -3.79; Ir 4.24 -2.51 3.78; Ir 4.24 -2.51 -3.79; Ir 0.00 -0.78 6.21; Ir 0.00 -0.78 -6.21; Al 0.00 -5.11 3.75; Al 0.00 -5.11 -3.76; Al -6.35 0.04 0.00; Al 6.35 0.04 0.00; Al 0.00 1.82 6.20; Al -2.11 3.55 4.97; Al -2.11 3.55 -4.97; Al 0.00 1.82 -6.20; Al 2.12 3.55 4.97; Al 2.12 3.55 -4.97; Ir -6.35 -0.79 2.53; Ir -6.35 -0.79 -2.53; Ir 6.36 -0.79 2.53; Ir 6.36 -0.79 -2.53; Al 0.00 -3.37 6.21; Al 0.00 -3.37 -6.21; Ir -4.23 -0.77 6.20; Ir -4.23 -0.77 -6.20; Ir 4.24 -0.77 6.20; Ir 4.24 -0.77 -6.20; Ir 0.00 4.41 6.21; Ir 0.00 4.41 -6.21; Al -4.23 1.82 6.20; Al -2.12 0.09 7.43; Al -4.23 1.82 -6.20; Al 4.24 1.82 6.20; Al 2.12 0.09 7.43; Al 4.24 1.82 -6.20; Al -2.12 0.09 -7.43; Al 2.12 0.09 -7.43; Ir -2.12 -2.50 7.42; Ir 2.12 -2.50 7.42; Ir -2.12 -2.50 -7.42; Ir 2.12 -2.50 -7.42; Ir -6.35 0.95 4.98; Ir -6.35 0.95 -4.99; Ir 6.35 0.95 4.98; Ir 6.35 0.95 -4.99; Ir -2.12 2.69 7.42; Ir 2.12 2.69 7.42; Ir -2.12 2.69 -7.42; Ir 2.12 2.69 -7.42; Ir 0.00 0.96 8.62; Ir 0.00 0.96 -8.62; Al 0.00 -1.63 8.65; Al 0.00 -1.63 -8.65; Al 0.00 3.56 8.65; Al 0.00 3.56 -8.65; Ir 0.00 -4.22 8.62; Ir 0.00 -4.22 -8.62; Ir -4.23 0.96 8.62; Ir 4.24 0.96 8.62; Ir -4.23 0.96 -8.62; Ir 4.23 0.96 -8.62; Al -4.23 -1.63 8.65; Al 4.24 -1.63 8.65; Al -4.23 -1.63 -8.65; Al 4.23 -1.63 -8.65; Al -6.35 0.09 7.43; Al -6.35 0.09 -7.43; Al 6.35 0.09 7.43; Al 6.35 0.09 -7.43; Ir -2.12 -0.76 9.87; Ir 2.12 -0.76 9.87; Ir -2.12 -0.76 -9.87; Ir 2.12 -0.76 -9.87; Al -2.12 1.83 9.90; Al 2.12 1.83 9.90; Al -2.12 1.83 -9.90; Al 2.12 1.83 -9.90; Al -2.12 -3.36 9.90; Al 2.12 -3.36 9.90; Al -2.12 -3.36 -9.90; Al 2.12 -3.36 -9.90; Al 0.00 0.13 11.06; Al 0.00 0.13 -11.06; Ir 0.00 -2.48 11.02; Ir 0.00 -2.48 -11.03; Ir 0.00 2.71 11.02; Ir 0.00 2.71 -11.03; Ir -6.35 -0.76 9.87; Ir 6.35 -0.76 9.87; Ir -6.35 -0.76 -9.87; Ir 6.35 -0.76 -9.87; Al -4.23 0.13 11.06; Al 4.23 0.13 11.06; Al -4.23 0.13 -11.06; Al 4.23 0.13 -11.06; Ir -4.23 -2.48 11.02; Ir 4.24 -2.48 11.02; Ir -4.23 -2.48 -11.03; Ir 4.24 -2.48 -11.03; Al 0.00 -5.06 11.06; Al 0.00 -5.06 -11.06; Ir -2.12 1.00 12.39; Ir 2.12 1.00 12.39; Al -2.12 -1.59 12.39; Al 2.12 -1.59 12.39; Al -2.12 3.60 12.39; Al 2.12 3.60 12.39; Ir -6.35 1.00 12.39; Ir 6.35 1.00 12.39"}, "run_times": ["relaxations with the learned potential PET-MAD, which propose the guest's sites, 3 runs (128 to 160 atoms): 123 to 237 s each on 16 vCPUs (AMD EPYC).", "r²SCAN relaxation, 10 runs (128 to 161 atoms): 139 to 452 s each on 8 vCPUs (AMD EPYC, Intel Xeon).", "r²SCAN single point, with a search for lower electronic states, in the DFT code, 5 runs (128 to 161 atoms): 34 to 81 s each on one H200.", "r²SCAN single point, with a search for lower electronic states, in the DFT code, 5 runs (129 to 161 atoms): 370 to 1,307 s each on 16 vCPUs (AMD EPYC).", "PBEsol stresses of the perfect crystal, for its lattice, in the DFT code (2 atoms): 8 s on 16 vCPUs (AMD EPYC).", "PBEsol single point, with a search for lower electronic states, in the DFT code, 2 runs (128 to 129 atoms): 137 to 142 s each on 16 vCPUs (AMD EPYC, Intel Xeon).", "RPBE stresses of the perfect crystal, for its lattice, in the DFT code (2 atoms): 8 s on 16 vCPUs (AMD EPYC).", "RPBE single point, with a search for lower electronic states, in the DFT code, 2 runs (128 to 129 atoms): 97 to 145 s each on 16 vCPUs (AMD EPYC, Intel Xeon).", "r²SCAN single point, with a search for lower electronic states, in the DFT code, 2 runs (160 atoms): 49 to 74 s each on one H100.", "PBEsol single point, with a search for lower electronic states, in the DFT code, 5 runs (160 to 161 atoms): 23 to 38 s each on one H200.", "RPBE single point, with a search for lower electronic states, in the DFT code, 5 runs (160 to 161 atoms): 21 to 38 s each on one H200.", "r²SCAN relaxation, 8 runs (160 to 161 atoms): 14 to 24 s each on one H200."]}